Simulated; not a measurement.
{"formula": "Li6CuB4O10", "space_group": "P-1", "property": "electronic permittivity and Born charges", "method": {"name": "HSE06 perturbation theory, with the ions held, on the structure from r²SCAN, in its magnetic order", "program": "dft", "known_error": "In our tests of HSE06 on 15 magnetic insulators, beside four in which it gave no value or didn't finish, the electronic permittivity was typically 6% from the measured one, and no crystal's mean error was much over 10%, except in two compounds of Eu, whose values were 20 and 51% too high."}, "notes": ["The indices and the reflectance, at normal incidence, hold well below the gap and above the vibrations, and the polarisability is by Clausius and Mossotti's relation. A single permittivity is a mean over directions, and the single index and the reflectance follow from the mean electronic permittivity. The principal indices are listed lowest first, and the birefringence is their spread.", "Tensors have x along a and y in the plane of a and b, and a Born tensor is that of the atom at its site's listed position, with a row for each direction of the field. An element's sites are numbered in the structure's order.", "The structure's stability wasn't tested in HSE06.", "The remaining notes are on the crystal's structure and ground state.", "r²SCAN can choose the wrong magnetic order, or give one to a crystal that really has none."], "caution": "The crystal's structure or ground state is in some doubt; see the notes after the results.", "structure": {"cell": {"a": 3.285, "b": 6.686, "c": 9.246, "alpha": 78.58, "beta": 90.11, "gamma": 86.31}, "sites": [["Li", "2i", 0.0285, 0.4798, 0.3555], ["Li", "2i", 0.4316, 0.7903, 0.531], ["Li", "2i", 0.4805, 0.6531, 0.1245], ["Cu", "1a", 0, 0, 0], ["B", "2i", 0.1275, 0.1483, 0.6852], ["B", "2i", 0.3769, 0.7771, 0.7886], ["O", "2i", 0.031, 0.2014, 0.816], ["O", "2i", 0.0561, 0.2806, 0.5546], ["O", "2i", 0.328, 0.959, 0.6761], ["O", "2i", 0.3225, 0.7851, 0.9311], ["O", "2i", 0.4707, 0.6066, 0.7326]], "relaxed_in": "r²SCAN", "starting_structure": "a calculated one from the Materials Project"}, "values": {"electronic_permittivity": 2.58, "refractive_index": 1.61, "principal_refractive_indices": [1.519, 1.625, 1.675], "birefringence": 0.156, "reflectance_below_the_gap": 0.054, "electronic_polarisability_Å3_per_formula_unit": 16.4, "electronic_permittivity_tensor": [[2.36, -0.11, -0.08], [-0.11, 2.61, 0.02], [-0.08, 0.02, 2.78]], "born_charges_e": [{"site": "Li1", "mean": 1.12, "tensor": [[0.96, -0.03, -0.02], [-0.02, 1.27, -0.01], [0.01, -0.17, 1.13]]}, {"site": "Li2", "mean": 1.03, "tensor": [[0.98, 0.01, -0.08], [0, 0.83, 0.08], [-0.03, 0.07, 1.26]]}, {"site": "Li3", "mean": 1.05, "tensor": [[1.01, -0.05, 0.07], [-0.02, 1.19, -0.17], [0.03, -0.09, 0.97]]}, {"site": "Cu", "mean": 1.77, "tensor": [[1.53, -0.21, -0.33], [-0.23, 1.62, 0.01], [-0.36, 0.1, 2.17]]}, {"site": "B1", "mean": 1.99, "tensor": [[1.14, -0.61, -0.13], [-0.56, 2.04, -0.08], [-0.09, 0.02, 2.81]]}, {"site": "B2", "mean": 2.02, "tensor": [[0.85, -0.3, -0.24], [-0.32, 2.54, 0.39], [-0.17, 0.22, 2.67]]}, {"site": "O1", "mean": -1.58, "tensor": [[-1.14, 0.12, 0.22], [0.08, -1.33, -0.04], [0.26, -0.15, -2.27]]}, {"site": "O2", "mean": -1.69, "tensor": [[-1.22, 0.1, -0.03], [0.11, -1.47, 0.37], [-0.11, 0.44, -2.38]]}, {"site": "O3", "mean": -1.56, "tensor": [[-0.94, 0.43, 0.05], [0.43, -2.18, 0.34], [0, 0.37, -1.58]]}, {"site": "O4", "mean": -1.58, "tensor": [[-1.18, 0.21, 0.19], [0.22, -1.41, -0.5], [0.2, -0.43, -2.14]]}, {"site": "O5", "mean": -1.69, "tensor": [[-1.23, 0.23, 0.12], [0.19, -2.28, -0.38], [0.09, -0.32, -1.55]]}]}, "ground_state": {"method": "r²SCAN", "program": "dft", "energy_above_hull_meV_per_atom": 11, "magnetic_order": "ferromagnetic", "kind_of_order_is_decided_in_this_method": false}, "notes_on_the_results": {"notes": ["The remaining notes are on the crystal's structure and ground state.", "The magnetic order is undecided, since the lowest states are too close to rank with confidence.", "Without a U, the gap in r²SCAN of a compound with moments on an open d shell can be several times too narrow."]}, "run_times": {"this_property": ["HSE06 single point (21 atoms, 24 k-points, spin-polarised): 25 s on 16 vCPUs (AMD EPYC).", "HSE06 DFPT permittivity and Born charges with their ground state (21 atoms, 24 k-points, further k-points of its own for the field's response, spin-polarised): 4.7 min on 16 vCPUs (AMD EPYC).", "Together these used 82 vCPU-minutes."]}}